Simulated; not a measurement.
{"stack_from_the_bottom_up": "NiSi(010) | IrAl(110)", "subject": "The electrical resistance and the adhesion of a clean, sharp join of two conductors, as at the floor of a via in a chip's wiring.", "series": ["Sharp joins with NiSi(010) (what changes is the other conductor, and with it the match of the lattices)", "Sharp joins with IrAl(110) (what changes is the other conductor, and with it the match of the lattices)"], "method": {"structure": "Plane-wave PAW r²SCAN in our DFT code, at 0 K, with a smooth cutoff centred on 570 eV and no spin–orbit coupling. The slab has 202 atoms and 114 Å², with vacuum beyond it and a dipole correction. Its crystals share one plane lattice, at which each bulk was relaxed along the normal. Each lead's outer planes keep that bulk's spacing, and the upper ones move as one block. The rest was relaxed with 8 k-points in the plane and 0.2 eV of Gaussian smearing, without spin.", "search": "The learned potentials PET-MAD-XS and PET-MAD proposed forms, in 360 relaxations and short anneals. Those varied each crystal's translation and twin, and the number of each lead's atoms at its face (by whole formula units), which come from or go to its bulk. 2 of 2 independent searches ended within 0.01 J/m² of PET-MAD's lowest. r²SCAN relaxed 6 forms, and the lowest that kept both leads' crystals whole is given. The faces, their terminations and orientation, and the repeat were chosen, and not searched. The interfaces were kept sharp, so mixing and reaction weren't tried.", "resistance": "Landauer transmission at zero bias between two semi-infinite perfect crystals, from plane-wave PAW DFT in our DFT code, in r²SCAN, PBEsol, LAK (the meta-GGA of Lebeda, Aschebrock and Kümmel) and PBEsol+SOC (with spin–orbit coupling), all on one structure. The junction's potential comes from a slab of 388 atoms, with about 15 Å or more of each crystal, k-points that span 38 Å or more, a Gaussian smearing of 0.1 eV and no search for lower electronic states. Each crystal's potential comes from a bulk run of its own. The plane waves fade out smoothly around 570 eV in r²SCAN, 360 eV in PBEsol, 570 eV in LAK and 360 eV in PBEsol+SOC. The conductance per area, G, is averaged over the electrons' energies at 300 K, with the atoms at rest, and is summed over 42 inequivalent k-points in r²SCAN, on a fixed mesh of 10×8. With G₁ and G₂ the perfect crystals' ballistic conductances, the specific resistance is 1/G − (1/G₁ + 1/G₂)/2, a formula that takes the arriving electrons' directions to be randomised. 1 fΩ m² is 10⁻¹⁵ Ω m².", "adhesion": "The work of adhesion parts two materials. A bare lead is left with a perfect, pure face, for which any atoms come from or go to its bulk. Each half keeps the stack's plane lattice, and was shaken and relaxed by r²SCAN, with no search for reconstructions. The energies are single points with 16 k-points and 0.15 eV of smearing, extrapolated to none, each with a search for lower electronic states, which tries other magnetic orders in r²SCAN only. PBEsol and RPBE use r²SCAN's structures, scaled evenly to their own mean volume of the two leads."}, "checks_and_errors": {"resistance": "This method missed its lab check. On sharp joins of 27 pairs of elemental metals, the main method differed from the resistances measured in cold, mostly sputtered multilayers by a factor of 1.8 on average, with 16 too high, and several off by over threefold. A magnet counted by a quarter of the sum of its two spins' resistances. Without the 4 pairs that mix most in those samples the mean factor was 1.6. Where two pairs' measurements differ by over 75%, it ordered them rightly 83% of the time. Through a layer of h-BN it was many orders of magnitude under the one measurement, whose transferred sheet may not have been in clean contact. We found no usable measurement for a conducting liner, a residue or a compound's join. As a second code, SIESTA with TBtrans repeated 88 of our smaller junctions in PBEsol, on the same structures and by the same formula. Of those, 53 had a liner or residue, and 81 were drawn at random. It gave no result on 2 more. It hadn't finished 2 more. Our DFT code's whole resistance differed from SIESTA's by a median 1.9%, and by at most 17%.", "adhesion": "Works of adhesion missed our lab check, on 12 similar pairs, nearly all with Cu. Clean cells at 0 K differed from the measurements, most of which were made hot, by 99% of their size on average (10 too high).", "our_tests_of_these_stacks": "In 12 stacks, longer leads with refined k-points moved the resistance by under 4%, but by 9% through graphene. In eight, denser k-points moved the work by under 1%. Relaxing 4 Å more of each lead moved the work by up to 3%, and the resistance by up to 4% in six joins and by 5, 9 and 21% through three crystalline films. In 12 joins drawn at random, a search of twice the effort from another seed found a form over 0.01 J/m² lower once, by 0.02 J/m². Another orientation can change both values far more. ", "limits": "A real join is often rough, mixed or contaminated. A small repeat has no widely spaced misfit dislocations, and fixes the crystals' orientation and strain."}, "layers_in_r²SCAN": {"lower NiSi": {"crystal": "MnP type", "axes_of_its_indices_A": [5.1, 3.3, 5.6], "surface_cells": 4, "principal_strains_in_the_plane_percent": [1.9, -1.7], "strain_along_the_normal_percent": 0.1}, "upper IrAl": {"crystal": "CsCl type", "surface_cells": 9, "principal_strains_in_the_plane_percent": [1.8, -1.8], "strain_along_the_normal_percent": -0.3, "least_angle_between_its_closest_rows_and_those_of_the_crystal_below_deg": 9}, "atoms_added_to_the_lower_and_the_upper_lead's_perfect_face": [0, 0]}, "resistance": {"by_method": {"r²SCAN": {"specific_resistance_fOhm_m2": 4.39, "conductance_per_fOhm_m2": 0.1429, "perfect_crystal's_ballistic_conductance_per_fOhm_m2": {"lower NiSi": 0.553, "upper IrAl": 0.294}, "percent_of_channels_reflected": {"lower NiSi": 74.2, "upper IrAl": 51.4}, "percent_that_must_reflect_for_want_of_a_channel_at_the_same_wavevector_of_this_cell": {"lower NiSi": 47.0, "upper IrAl": 0.0}, "change_in_the_resistance_on_every_other_k_point_percent": -4.3}, "PBEsol": {"specific_resistance_fOhm_m2": 4.0, "conductance_per_fOhm_m2": 0.1547, "perfect_crystal's_ballistic_conductance_per_fOhm_m2": {"lower NiSi": 0.566, "upper IrAl": 0.315}, "percent_of_channels_reflected": {"lower NiSi": 72.7, "upper IrAl": 51.0}, "percent_that_must_reflect_for_want_of_a_channel_at_the_same_wavevector_of_this_cell": {"lower NiSi": 45.0, "upper IrAl": 1.0}, "change_in_the_resistance_on_every_other_k_point_percent": -3.7}, "LAK": {"specific_resistance_fOhm_m2": 4.91, "conductance_per_fOhm_m2": 0.1293, "perfect_crystal's_ballistic_conductance_per_fOhm_m2": {"lower NiSi": 0.548, "upper IrAl": 0.262}, "percent_of_channels_reflected": {"lower NiSi": 76.4, "upper IrAl": 50.6}, "percent_that_must_reflect_for_want_of_a_channel_at_the_same_wavevector_of_this_cell": {"lower NiSi": 53.0, "upper IrAl": 1.0}, "change_in_the_resistance_on_every_other_k_point_percent": -5.1}, "PBEsol+SOC": {"specific_resistance_fOhm_m2": 4.37, "conductance_per_fOhm_m2": 0.1427, "perfect_crystal's_ballistic_conductance_per_fOhm_m2": {"lower NiSi": 0.562, "upper IrAl": 0.286}, "percent_of_channels_reflected": {"lower NiSi": 74.6, "upper IrAl": 50.1}, "percent_that_must_reflect_for_want_of_a_channel_at_the_same_wavevector_of_this_cell": {"lower NiSi": 50.0, "upper IrAl": 2.0}, "change_in_the_resistance_on_every_other_k_point_percent": 1.1}}, "range_across_methods_as_percent_of_their_mean": 20.7, "what_it_adds_to_a_via_of_10_by_10_nm_in_r²SCAN_ohm": 43.9, "specific_resistance_if_the_join_scattered_every_electron_at_random_from_r²SCAN's_leads_fOhm_m2": 2.61}, "adhesion": {"lower NiSi | upper IrAl": {"work_of_adhesion_J_m2": {"r²SCAN": 3.14, "PBEsol": 3.33, "RPBE": 2.55}, "work_functions_of_the_parted_faces_in_r²SCAN_eV": {"lower half": 4.84, "upper half": 5.11}}}, "with_copper_for_comparison": {"Cu(111) | NiSi(010)": {"specific_resistance_fOhm_m2": {"r²SCAN": 0.787, "PBEsol": 0.759, "LAK": 0.808}, "work_of_adhesion_J_m2": {"r²SCAN": 2.72, "PBEsol": 2.91, "RPBE": 2.0}}, "Cu(111) | IrAl(110)": {"specific_resistance_fOhm_m2": {"r²SCAN": 5.2, "PBEsol": 4.75, "LAK": 6.27, "PBEsol+SOC": 5.09}, "work_of_adhesion_J_m2": {"r²SCAN": 3.13, "PBEsol": 3.31, "RPBE": 2.43}}}, "bonds_and_charges_in_r²SCAN": {"lower NiSi | upper IrAl": {"spacing_of_the_two_first_layers_A": 2.12, "their_ranges_of_heights_A": [0.36, 0.27], "pairs_of_the_two_materials": {"Si-Al": {"shortest_A": 2.49, "within_2.78_A": {"per_nm2": 7.0, "mean_A": 2.63}}, "Si-Ir": {"shortest_A": 2.32, "within_3.02_A": {"per_nm2": 9.6, "mean_A": 2.51}}, "Ni-Al": {"shortest_A": 2.38, "within_3.01_A": {"per_nm2": 8.8, "mean_A": 2.57}}, "Ni-Ir": {"shortest_A": 2.53, "within_3.25_A": {"per_nm2": 11.4, "mean_A": 2.8}}}, "atoms_at_the_interface": {"lower NiSi": {"Si": {"atoms": 8, "mean_bader_charge_e": 0.5}, "Ni": {"atoms": 8, "mean_bader_charge_e": -0.53}}, "upper IrAl": {"Ir": {"atoms": 9, "mean_bader_charge_e": -2.24}, "Al": {"atoms": 9, "mean_bader_charge_e": 2.21}}}}, "the leads' deeper relaxed planes": {"lower NiSi": {"Si": {"atoms": 24, "mean_bader_charge_e": 0.52}, "Ni": {"atoms": 24, "mean_bader_charge_e": -0.51}}, "upper IrAl": {"Ir": {"atoms": 18, "mean_bader_charge_e": -2.29}, "Al": {"atoms": 18, "mean_bader_charge_e": 2.32}}}, "net_bader_charge_e_per_nm2": {"lower NiSi": 0.1, "upper IrAl": -0.1}}, "structure": {"about": "The relaxed slab. Its first 48 atoms and its next 36 are perfect crystal, which the lower and the upper lead continue.", "cell_A": [[10.0755, 0.0, 0.0], [-5.2634, 11.3143, 0.0], [0.0, 0.0, 34.0]], "atoms_A": [["Si", 5.95, 1.295, 9.848], ["Si", 5.837, 6.952, 9.848], ["Si", 0.913, 1.295, 9.848], ["Si", 0.8, 6.952, 9.848], ["Si", 3.252, 10.713, 9.848], ["Si", -1.673, 5.056, 9.848], ["Si", -1.786, 10.713, 9.848], ["Si", 3.365, 5.056, 9.848], ["Ni", -0.107, 9.17, 9.848], ["Ni", 5.043, 3.513, 9.848], ["Ni", 4.931, 9.17, 9.848], ["Ni", 0.006, 3.513, 9.848], ["Ni", 2.429, 8.5, 9.848], ["Ni", 7.579, 2.843, 9.848], ["Ni", -2.609, 8.5, 9.848], ["Ni", 2.542, 2.843, 9.848], ["Si", 1.455, 9.778, 8.174], ["Si", 6.605, 4.121, 8.174], ["Si", -3.583, 9.778, 8.174], ["Si", 1.568, 4.121, 8.174], ["Si", 4.02, 7.882, 8.174], ["Si", -0.905, 2.225, 8.174], ["Si", -1.018, 7.882, 8.174], ["Si", 4.132, 2.225, 8.174], ["Ni", 7.541, 0.677, 8.174], ["Ni", -2.647, 6.334, 8.174], ["Ni", 2.503, 0.677, 8.174], ["Ni", 2.39, 6.334, 8.174], ["Ni", 0.002, 0.007, 8.174], ["Ni", -0.111, 5.664, 8.174], ["Ni", 5.039, 0.007, 8.174], ["Ni", 4.926, 5.664, 8.174], ["Si", 5.95, 1.295, 6.5], ["Si", 5.837, 6.952, 6.5], ["Si", 0.913, 1.295, 6.5], ["Si", 0.8, 6.952, 6.5], ["Si", 3.252, 10.713, 6.5], ["Si", -1.673, 5.056, 6.5], ["Si", -1.786, 10.713, 6.5], ["Si", 3.365, 5.056, 6.5], ["Ni", -0.107, 9.17, 6.5], ["Ni", 5.043, 3.513, 6.5], ["Ni", 4.931, 9.17, 6.5], ["Ni", 0.006, 3.513, 6.5], ["Ni", 2.429, 8.5, 6.5], ["Ni", 7.579, 2.843, 6.5], ["Ni", -2.609, 8.5, 6.5], ["Ni", 2.542, 2.843, 6.5], ["Ir", -1.326, 7.65, 24.96], ["Ir", 2.183, 0.107, 24.96], ["Ir", 0.428, 3.878, 24.96], ["Ir", 1.448, 8.907, 24.96], ["Ir", 4.956, 1.364, 24.96], ["Ir", 3.202, 5.135, 24.96], ["Ir", 4.221, 10.164, 24.96], ["Ir", 7.73, 2.621, 24.96], ["Ir", 5.976, 6.392, 24.96], ["Al", -0.817, 10.164, 24.96], ["Al", 2.692, 2.621, 24.96], ["Al", 0.938, 6.392, 24.96], ["Al", 7.221, 0.107, 24.96], ["Al", 5.466, 3.878, 24.96], ["Al", 3.712, 7.65, 24.96], ["Al", -0.081, 1.364, 24.96], ["Al", -1.836, 5.135, 24.96], ["Al", -3.59, 8.907, 24.96], ["Ir", -2.203, 9.535, 27.071], ["Ir", 1.306, 1.992, 27.071], ["Ir", -0.449, 5.764, 27.071], ["Ir", 0.57, 10.792, 27.071], ["Ir", 4.079, 3.25, 27.071], ["Ir", 2.325, 7.021, 27.071], ["Ir", 8.607, 0.735, 27.071], ["Ir", 6.853, 4.507, 27.071], ["Ir", 5.098, 8.278, 27.071], ["Al", 3.57, 0.735, 27.071], ["Al", 1.815, 4.507, 27.071], ["Al", 0.061, 8.278, 27.071], ["Al", 6.343, 1.992, 27.071], ["Al", 4.589, 5.764, 27.071], ["Al", 2.834, 9.535, 27.071], ["Al", -0.958, 3.25, 27.071], ["Al", -2.713, 7.021, 27.071], ["Al", -4.467, 10.792, 27.071], ["Si", 6.006, 0.987, 16.519], ["Si", 5.705, 7.111, 16.486], ["Si", 0.962, 1.366, 16.366], ["Si", 0.78, 6.95, 16.604], ["Si", 3.302, 10.849, 16.497], ["Si", -1.775, 5.0, 16.645], ["Si", -1.837, 10.583, 16.383], ["Si", 3.46, 4.997, 16.653], ["Ni", -0.075, 9.192, 16.421], ["Ni", 5.21, 3.303, 16.492], ["Ni", 4.903, 9.281, 16.309], ["Ni", 0.078, 3.572, 16.604], ["Ni", 2.416, 8.562, 16.403], ["Ni", 7.64, 2.701, 16.649], ["Ni", -2.62, 8.452, 16.298], ["Ni", 2.635, 2.863, 16.475], ["Si", 1.478, 9.818, 14.84], ["Si", 6.627, 4.044, 14.92], ["Si", -3.601, 9.811, 14.783], ["Si", 1.605, 4.129, 14.921], ["Si", 3.972, 7.869, 14.824], ["Si", -0.914, 2.311, 14.92], ["Si", -0.997, 7.821, 14.872], ["Si", 4.19, 2.196, 14.882], ["Ni", 7.549, 0.713, 14.799], ["Ni", -2.654, 6.262, 14.921], ["Ni", 2.529, 0.695, 14.829], ["Ni", 2.355, 6.316, 14.897], ["Ni", 0.001, 0.063, 14.805], ["Ni", -0.114, 5.631, 14.907], ["Ni", -0.236, 11.295, 14.76], ["Ni", 4.915, 5.651, 14.947], ["Si", 5.949, 1.326, 13.154], ["Si", 5.831, 6.904, 13.224], ["Si", 0.919, 1.339, 13.168], ["Si", 0.799, 6.922, 13.214], ["Si", 3.243, 10.712, 13.163], ["Si", -1.676, 5.055, 13.216], ["Si", -1.802, 10.688, 13.146], ["Si", 3.375, 5.072, 13.228], ["Ni", -0.108, 9.138, 13.174], ["Ni", 5.053, 3.522, 13.198], ["Ni", 4.917, 9.162, 13.159], ["Ni", 0.025, 3.533, 13.195], ["Ni", 2.417, 8.499, 13.162], ["Ni", 7.6, 2.85, 13.177], ["Ni", -2.613, 8.47, 13.169], ["Ni", 2.566, 2.857, 13.205], ["Si", 1.453, 9.784, 11.508], ["Si", 6.609, 4.125, 11.522], ["Si", -3.585, 9.777, 11.514], ["Si", 1.581, 4.12, 11.526], ["Si", 4.018, 7.858, 11.513], ["Si", -0.892, 2.234, 11.519], ["Si", -1.016, 7.861, 11.511], ["Si", 4.131, 2.239, 11.523], ["Ni", 7.543, 0.688, 11.506], ["Ni", -2.655, 6.324, 11.53], ["Ni", 2.502, 0.686, 11.501], ["Ni", 2.383, 6.324, 11.531], ["Ni", 0.002, 0.015, 11.514], ["Ni", -0.114, 5.655, 11.524], ["Ni", 5.038, 0.007, 11.512], ["Ni", 4.921, 5.657, 11.515], ["Ir", 1.122, 1.891, 18.621], ["Ir", -0.375, 5.731, 18.506], ["Ir", -2.154, 9.673, 18.591], ["Ir", 4.067, 3.373, 18.748], ["Ir", 2.412, 6.829, 18.512], ["Ir", 0.527, 10.926, 18.551], ["Ir", 6.967, 4.569, 18.648], ["Ir", 5.151, 8.209, 18.644], ["Ir", 8.461, 0.709, 18.607], ["Al", 1.743, 4.359, 18.583], ["Al", 0.093, 8.328, 18.636], ["Al", 3.525, 0.896, 18.598], ["Al", 4.735, 5.772, 18.713], ["Al", 2.818, 9.449, 18.604], ["Al", 6.276, 2.129, 18.712], ["Al", -2.591, 7.096, 18.507], ["Al", -4.559, 10.727, 18.483], ["Al", -1.025, 3.176, 18.702], ["Ir", 0.415, 3.87, 20.769], ["Ir", -1.297, 7.653, 20.706], ["Ir", 2.152, 0.114, 20.728], ["Ir", 3.193, 5.146, 20.794], ["Ir", 1.443, 8.898, 20.707], ["Ir", 4.933, 1.384, 20.783], ["Ir", 6.036, 6.408, 20.774], ["Ir", 4.201, 10.142, 20.718], ["Ir", 7.708, 2.615, 20.81], ["Al", 0.974, 6.382, 20.675], ["Al", -0.816, 10.195, 20.692], ["Al", 2.657, 2.624, 20.721], ["Al", 3.715, 7.627, 20.693], ["Al", 7.18, 0.097, 20.69], ["Al", 5.473, 3.907, 20.776], ["Al", -3.571, 8.923, 20.675], ["Al", -0.14, 1.328, 20.727], ["Al", -1.805, 5.144, 20.726], ["Ir", -0.441, 5.774, 22.835], ["Ir", -2.201, 9.535, 22.823], ["Ir", 1.294, 1.985, 22.846], ["Ir", 2.323, 7.035, 22.84], ["Ir", 0.565, 10.785, 22.836], ["Ir", 4.068, 3.25, 22.865], ["Ir", 5.106, 8.282, 22.833], ["Ir", 8.597, 0.718, 22.847], ["Ir", 6.858, 4.518, 22.863], ["Al", 0.063, 8.279, 22.856], ["Al", 3.552, 0.732, 22.858], ["Al", 1.813, 4.51, 22.873], ["Al", 2.836, 9.532, 22.855], ["Al", 6.33, 1.99, 22.887], ["Al", 4.591, 5.773, 22.865], ["Al", -4.474, 10.787, 22.849], ["Al", -0.961, 3.249, 22.883], ["Al", -2.697, 7.031, 22.872]]}, "run_times": ["r²SCAN relaxation of a bulk crystal, in our DFT code, 2 runs (2 to 8 atoms): 9 to 63 s each on 16 vCPUs (AMD EPYC, Intel Xeon).", "r²SCAN relaxation of the bulk crystals on their common plane lattice, in our DFT code (8 atoms): 92 s on 16 vCPUs (Intel Xeon).", "search for the stack's forms with the learned potentials PET-MAD-XS and PET-MAD, 2 runs (202 atoms): 1,100 to 1,164 s each on 16 vCPUs (AMD EPYC, Intel Xeon).", "r²SCAN relaxation of the stack, in our DFT code, 6 runs (200 to 204 atoms): 242 to 829 s each on 32 vCPUs (AMD EPYC, AMD EPYC 9755, Intel Xeon).", "r²SCAN single point of a strained bulk crystal, in our DFT code, 2 runs (2 to 8 atoms): 77 to 156 s each on 16 vCPUs (AMD EPYC, Intel Xeon).", "r²SCAN single point, in our DFT code (202 atoms): 104 s on one H100.", "r²SCAN relaxation of one of the parted halves, in our DFT code (112 atoms): 202 s on 32 vCPUs (AMD EPYC 9755).", "r²SCAN single point, in our DFT code (112 atoms): 2,081 s on 32 vCPUs (Intel Xeon).", "PBEsol relaxation of a bulk crystal, in our DFT code, 2 runs (2 to 8 atoms): 20 to 21 s each on 16 vCPUs (AMD EPYC, Intel Xeon).", "PBEsol single point, in our DFT code, 2 runs (112 to 202 atoms): 30 to 68 s each on one H100.", "RPBE relaxation of a bulk crystal, in our DFT code, 2 runs (2 to 8 atoms): 15 to 17 s each on 16 vCPUs (AMD EPYC).", "RPBE single point, in our DFT code, 2 runs (112 to 202 atoms): 32 to 64 s each on one H100.", "r²SCAN relaxation of one of the parted halves, in our DFT code (90 atoms): 166 s on 16 vCPUs (AMD EPYC).", "r²SCAN single point, in our DFT code (90 atoms): 2,130 s on 16 vCPUs (AMD EPYC).", "PBEsol single point, in our DFT code (90 atoms): 415 s on 16 vCPUs (AMD EPYC).", "RPBE single point, in our DFT code (90 atoms): 1,382 s on 16 vCPUs (Intel Xeon).", "r²SCAN transmission in our DFT code (388 atoms): 347 s on one H100.", "PBEsol transmission in our DFT code (388 atoms): 141 s on one H100.", "LAK transmission in our DFT code (388 atoms): 375 s on one H100.", "PBEsol+SOC transmission in our DFT code (388 atoms): 934 s on one H100."]}